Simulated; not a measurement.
{"formula": "Ni0.75Zn0.25CO3", "space_group": "R-3c", "property": "random alloy", "of": {"alloy": "Ni1-xZnxCO3", "x": 0.25}, "method": {"name": "r²SCAN+U (U = 2.4 eV on Ni) on a special quasirandom cell of 80 atoms, at 0 K and without the entropy of mixing; the gap is HSE06's without spin–orbit coupling, from that cell's highest filled level to its lowest empty one", "program": "The DFT code, and icet 4.0 for the arrangement", "known_error": "In our tests on 44 magnetic insulators of 3d metals, HSE06 missed the measured gap, mostly an edge of absorption, by 0.7 eV on average, and was usually too wide."}, "notes": ["The gap is that of one small arrangement, whose outermost levels may lie on a few atoms, so it can differ in a larger cell.", "In our tests two codes' mixing energies differed by up to 1.3 meV per atom, which here would be 0.03 eV in the interaction parameter.", "r²SCAN+U can choose the wrong magnetic order for an end member, or give one to a crystal that really has none.", "The cell holds only 4 Zn atoms, so it is a rough stand-in for a random alloy.", "The distances are means over each shared site's 6 nearest atoms."], "values": {"band_gap_eV": 5.28, "mixing_energy_meV_per_atom": 0.6, "interaction_parameter_eV_per_shared_site": 0.015, "formation_energy_eV_per_atom": -1.545, "net_spin_moment_μB_per_atom": 0.0, "mean_sizes_of_spin_moments_in_atomic_spheres_μB": {"Ni": 1.73}, "density_g_per_cm3": 4.4, "volume_Å3_per_atom": 9.09, "volume_above_vegards_law_percent": 0.0, "mean_nearest_neighbour_distances_Å": {"Ni–O": 2.08, "Zn–O": 2.1}}, "structure": {"cell": {"a": 4.618, "c": 14.766}, "sites": [[{"Ni": 0.75, "Zn": 0.25}, "6b", 0, 0, 0], ["C", "6a", 0, 0, 0.25], ["O", "18e", 0.2781, 0, 0.25]], "relaxed_in": "r²SCAN+U", "starting_structure": "one between the relaxed NiCO3 and ZnCO3, both begun in the structure of NiCO3, which is a measured one from the Crystallography Open Database"}, "ground_state": {"method": "r²SCAN+U", "program": "dft", "energy_above_hull_meV_per_atom": 1}, "notes_on_the_results": {"notes": ["The cell's spins were started in the antiferromagnetic order that was found for NiCO3. No other start was tried, so a lower state may exist, and a real alloy's spins may be disordered. The mixing energy is taken from each end member's own lowest state, which for ZnCO3 has no moments.", "The structure is the supercell's average, in NiCO3's symmetry, and the atoms lie up to 0.03 Å from its sites. A learned potential took the relaxation's first steps, and DFT finished it.", "The formation energy is relative to Ni's fitted energy, hcp Zn, graphite and O₂'s fitted energy."]}, "run_times": {"this_property": ["r²SCAN+U single point, 11 runs: from 6 s (10 atoms, 100 k-points, light settings) to 21 s (10 atoms, 448 k-points, spin-polarised) on 4 vCPUs (AMD EPYC), summing to 2.0 min.", "r²SCAN+U relaxation (10 atoms, 100 k-points, spin-polarised, 6 steps): 12 s on 4 vCPUs (AMD EPYC).", "r²SCAN+U single point with band energies, 2 runs (10 atoms, 448 k-points, spin-polarised): 8 s (bands at 67 k-points) and 11 s (bands at 140 k-points) on 16 vCPUs (AMD EPYC).", "The learned potential PET-MAD, first guess at the structure, which DFT may not use (10 atoms): 16 s on 4 vCPUs (Intel Xeon).", "r²SCAN single point, 2 runs (10 atoms): 4 s (100 k-points, spin-polarised) and 5 s (448 k-points) on 4 vCPUs.", "r²SCAN relaxation (10 atoms, 100 k-points, 5 steps): 15 s on 4 vCPUs (Intel Xeon).", "r²SCAN single point with band energies, 3 runs (10 atoms, 448 k-points): from 5 s (bands at 40 k-points) to 7 s (bands at 91 k-points) on 4 vCPUs, summing to 18 s.", "The learned potential PET-OMat, relaxations of the shaken end members, with the choice of their supercell (80 atoms): 37 s on 4 vCPUs (AMD EPYC).", "icet and the learned potential PET-OMat, search for a special quasirandom structure, and its relaxation to start DFT from (80 atoms): 22 s on 4 vCPUs (AMD EPYC).", "r²SCAN+U relaxation (80 atoms, 18 k-points, spin-polarised, 4 steps): 81 s on 16 vCPUs (Intel Xeon).", "r²SCAN+U single point (80 atoms, 60 k-points, spin-polarised): 10 min on 16 vCPUs (Intel Xeon).", "r²SCAN+U single point with band energies, 2 runs (80 atoms, 60 k-points, spin-polarised): 5.0 min (bands at 65 k-points) and 5.4 min (bands at 31 k-points) on 16 vCPUs.", "HSE06 single point with band energies (80 atoms, 8 k-points, bands at 2 k-points, spin-polarised): 4.4 min on 32 vCPUs (Intel Xeon).", "Together these used 8.7 vCPU-hours.", "Its runs, timed or not, include those on its pure end members."]}}